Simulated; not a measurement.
{"formula": "C22H30N2O12", "space_group": "P-1", "property": "electric field gradients and quadrupole couplings", "method": {"name": "r²SCAN+rVV10", "program": "dft", "known_error": "In our tests on 74 crystals, 83 quadrupole couplings of various elements lay typically 10% from the measured ones, and within 25% four times in five, though small ones can be far off."}, "notes": ["The gradients are for atoms at rest. Vzz is the tensor's principal value of largest size. A coupling is the size of eQVzz/h, for the isotope's tabulated quadrupole moment Q (Stone, IAEA, INDC(NDS)-0833, 2021). A site's number counts its element's sites in the structure's order.", "Our tests had no ²H, and no ¹⁴N in a molecule. Where water or a CH₃, NH₃ or NH₄ group turns, a measured coupling is an average, and can be far smaller.", "The remaining notes are on the crystal's structure and ground state.", "In a crystal of molecules, the gap in r²SCAN+rVV10 was typically 35 to 45% narrower than by G₀W₀ in our tests."], "caution": "Some of these results are doubtful; see the notes after them.", "structure": {"cell": {"a": 8.152, "b": 8.527, "c": 8.712, "alpha": 88.83, "beta": 87.19, "gamma": 65.42}, "sites": [["C", "2i", 0.0098, 0.1868, 0.3829], ["C", "2i", 0.1448, 0.4992, 0.587], ["C", "2i", 0.1666, 0.3488, 0.4868], ["C", "2i", 0.1798, 0.6672, 0.1501], ["C", "2i", 0.2406, 0.9059, 0.0297], ["C", "2i", 0.2568, 0.7373, 0.0199], ["C", "2i", 0.2858, 0.1572, 0.9185], ["C", "2i", 0.3049, 0.977, 0.9088], ["C", "2i", 0.338, 0.6394, 0.8892], ["C", "2i", 0.3869, 0.8795, 0.7776], ["C", "2i", 0.4029, 0.7105, 0.7676], ["H", "2i", 0.058, 0.6847, 0.4109], ["H", "2i", 0.0355, 0.2116, 0.263], ["H", "2i", 0.1226, 0.0734, 0.4235], ["H", "2i", 0.0971, 0.4847, 0.7034], ["H", "2i", 0.1148, 0.831, 0.6043], ["H", "2i", 0.176, 0.9812, 0.1308], ["H", "2i", 0.1967, 0.356, 0.0533], ["H", "2i", 0.2142, 0.3627, 0.37], ["H", "2i", 0.2607, 0.2293, 0.5375], ["H", "2i", 0.2728, 0.5106, 0.5913], ["H", "2i", 0.3089, 0.7959, 0.3507], ["H", "2i", 0.3491, 0.5086, 0.8796], ["H", "2i", 0.4371, 0.9348, 0.6834], ["H", "2i", 0.4899, 0.8138, 0.3232], ["H", "2i", 0.4623, 0.6885, 0.549], ["O", "2i", 0.1386, 0.7539, 0.2749], ["O", "2i", 0.1552, 0.5337, 0.1333], ["O", "2i", 0.206, 0.2349, 0.0476], ["O", "2i", 0.3383, 0.229, 0.8163], ["O", "2i", 0.3983, 0.8226, 0.4036], ["O", "2i", 0.4767, 0.6125, 0.641], ["N", "2i", 0.0095, 0.663, 0.5235]], "relaxed_in": "r²SCAN+rVV10", "starting_structure": "a measured one from the Crystallography Open Database"}, "values": {"sites": {"C1": {"Vzz_1e21_V_per_m2": 3.85, "asymmetry": 0.06}, "C2": {"Vzz_1e21_V_per_m2": 3.66, "asymmetry": 0.41}, "C3": {"Vzz_1e21_V_per_m2": 3.47, "asymmetry": 0.35}, "C4": {"Vzz_1e21_V_per_m2": 3.74, "asymmetry": 0.34}, "C5": {"Vzz_1e21_V_per_m2": 3.1, "asymmetry": 0.09}, "C6": {"Vzz_1e21_V_per_m2": 2.56, "asymmetry": 0.4}, "C7": {"Vzz_1e21_V_per_m2": 3.7, "asymmetry": 0.79}, "C8": {"Vzz_1e21_V_per_m2": 2.12, "asymmetry": 0.72}, "C9": {"Vzz_1e21_V_per_m2": 2.89, "asymmetry": 0.14}, "C10": {"Vzz_1e21_V_per_m2": 2.43, "asymmetry": 0.08}, "C11": {"Vzz_1e21_V_per_m2": -3.32, "asymmetry": 0.12}, "H1": {"Vzz_1e21_V_per_m2": 1.36, "asymmetry": 0.01, "isotope": "2H", "quadrupole_coupling_size_MHz": 0.094, "highest_NQR_line_MHz": 0.071}, "H2": {"Vzz_1e21_V_per_m2": 2.66, "asymmetry": 0.1, "isotope": "2H", "quadrupole_coupling_size_MHz": 0.184, "highest_NQR_line_MHz": 0.143}, "H3": {"Vzz_1e21_V_per_m2": 2.68, "asymmetry": 0.09, "isotope": "2H", "quadrupole_coupling_size_MHz": 0.185, "highest_NQR_line_MHz": 0.143}, "H4": {"Vzz_1e21_V_per_m2": 2.57, "asymmetry": 0.07, "isotope": "2H", "quadrupole_coupling_size_MHz": 0.178, "highest_NQR_line_MHz": 0.136}, "H5": {"Vzz_1e21_V_per_m2": 2.78, "asymmetry": 0.07, "isotope": "2H", "quadrupole_coupling_size_MHz": 0.192, "highest_NQR_line_MHz": 0.148}, "H6": {"Vzz_1e21_V_per_m2": 2.97, "asymmetry": 0.04, "isotope": "2H", "quadrupole_coupling_size_MHz": 0.205, "highest_NQR_line_MHz": 0.156}, "H7": {"Vzz_1e21_V_per_m2": 2.52, "asymmetry": 0.12, "isotope": "2H", "quadrupole_coupling_size_MHz": 0.174, "highest_NQR_line_MHz": 0.136}, "H8": {"Vzz_1e21_V_per_m2": 2.55, "asymmetry": 0.06, "isotope": "2H", "quadrupole_coupling_size_MHz": 0.176, "highest_NQR_line_MHz": 0.135}, "H9": {"Vzz_1e21_V_per_m2": 2.71, "asymmetry": 0.08, "isotope": "2H", "quadrupole_coupling_size_MHz": 0.187, "highest_NQR_line_MHz": 0.144}, "H10": {"Vzz_1e21_V_per_m2": 2.55, "asymmetry": 0.08, "isotope": "2H", "quadrupole_coupling_size_MHz": 0.177, "highest_NQR_line_MHz": 0.136}, "H11": {"Vzz_1e21_V_per_m2": 3.22, "asymmetry": 0.14, "isotope": "2H", "quadrupole_coupling_size_MHz": 0.222, "highest_NQR_line_MHz": 0.175}, "H12": {"Vzz_1e21_V_per_m2": 2.76, "asymmetry": 0.05, "isotope": "2H", "quadrupole_coupling_size_MHz": 0.191, "highest_NQR_line_MHz": 0.146}, "H13": {"Vzz_1e21_V_per_m2": 2.87, "asymmetry": 0.07, "isotope": "2H", "quadrupole_coupling_size_MHz": 0.199, "highest_NQR_line_MHz": 0.152}, "H14": {"Vzz_1e21_V_per_m2": 3.48, "asymmetry": 0.12, "isotope": "2H", "quadrupole_coupling_size_MHz": 0.24, "highest_NQR_line_MHz": 0.187}, "H15": {"Vzz_1e21_V_per_m2": 2.6, "asymmetry": 0.15, "isotope": "2H", "quadrupole_coupling_size_MHz": 0.179, "highest_NQR_line_MHz": 0.141}, "O1": {"Vzz_1e21_V_per_m2": -11.3, "asymmetry": 0.83, "isotope": "17O", "quadrupole_coupling_size_MHz": 7.02, "highest_NQR_line_MHz": 1.91}, "O2": {"Vzz_1e21_V_per_m2": -13.4, "asymmetry": 0.5, "isotope": "17O", "quadrupole_coupling_size_MHz": 8.28, "highest_NQR_line_MHz": 2.37}, "O3": {"Vzz_1e21_V_per_m2": 12.7, "asymmetry": 0.15, "isotope": "17O", "quadrupole_coupling_size_MHz": 7.86, "highest_NQR_line_MHz": 2.35}, "O4": {"Vzz_1e21_V_per_m2": -14.0, "asymmetry": 0.3, "isotope": "17O", "quadrupole_coupling_size_MHz": 8.65, "highest_NQR_line_MHz": 2.55}, "O5": {"Vzz_1e21_V_per_m2": -12.7, "asymmetry": 0.79, "isotope": "17O", "quadrupole_coupling_size_MHz": 7.88, "highest_NQR_line_MHz": 2.16}, "O6": {"Vzz_1e21_V_per_m2": 14.9, "asymmetry": 0.7, "isotope": "17O", "quadrupole_coupling_size_MHz": 9.2, "highest_NQR_line_MHz": 2.56}, "N": {"Vzz_1e21_V_per_m2": -4.0, "asymmetry": 0.08, "Vzz_axis": "towards a neighbouring H", "isotope": "14N", "quadrupole_coupling_size_MHz": 1.98, "highest_NQR_line_MHz": 1.52}}}, "ground_state": {"method": "r²SCAN+rVV10", "program": "dft", "energy_above_hull_meV_per_atom": 146, "magnetic_order": "none"}, "notes_on_the_results": {"notes": ["By Löwdin's projections, N's p orbital along the axis of Vzz holds 1.40 electrons, and the two across it 1.21 each on average. These counts move charge from anions to cations, so they compare only between sites with like neighbours, and to about 0.03 electron. In our tests an imbalance of under 0.2 electron followed the gradient poorly.", "Where the asymmetry is near 1, Vzz's sign and axis say little.", "The remaining notes are on the crystal's structure and ground state.", "Its volume ends 7% smaller than in the measured structure from which it began. The calculation leaves out thermal and zero-point expansion."]}, "run_times": {"this_property": ["r²SCAN+rVV10 single point with electric field gradients (66 atoms, 72 k-points): 15 s on 16 vCPUs (AMD EPYC).", "r²SCAN+rVV10 single point (66 atoms, 72 k-points): 40 s on 16 vCPUs (AMD EPYC).", "Together these used 15 vCPU-minutes."]}}